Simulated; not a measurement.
{"molecule": "CoI", "what": "How cobalt monoiodide ionises, takes up an electron and breaks into ions, in the gas", "formula": "CoI", "about": "Each species is calculated as one molecule in vacuum, in its lowest form found. Molecules are chosen to fill series, and some have never been made.", "series": ["The ions of MI, in the gas", "The ions of CoX, in the gas", "The ions of CoIₙ, in the gas", "The ions of CoI(CO)ₙ, in the gas", "Ions by the loss of I from MI, in the gas", "Ions by the loss of X from CoX, in the gas", "Ions by the loss of I from CoIₙ, in the gas", "Ions by the loss of I from CoI(CO)ₙ, in the gas"], "method": {"program": "PySCF 2.15.1, with density fitting. Our own code converges most of its orbitals, by direct minimisation, moves the atoms, and does some of its sums in a faster order.", "structures": "Relaxed in ωB97X-D3(BJ) and def2-TZVP (def2-SVP on C and H past 12 atoms), with core potentials beyond Kr, and with diffuse s and p functions for an anion. Differences of its forces gave the harmonic vibrations. Hirshfeld's charges and spins rest on spherical, spin-restricted Hartree–Fock atoms in their ground configurations, with fractional fillings.", "search": "A neutral's shapes, conformers and spins were searched with the learned potential OrbMol-v2, and then with DFT. Each ion was relaxed in its likely spins, first in def2-SVP, from the neutral's structure, from forms that the potential proposed and, with up to 8 atoms, from stretched and bent ones. It's the lowest form that any start reached, even if its bonds changed. Other isomers weren't searched for, and may lie lower.", "energies": "Differences of single points on those structures, with all electrons and scalar relativity (X2C), in x2c-TZVPPall with diffuse s, p and d functions (on H, x2c-TZVPall with a diffuse s). Each electronic state is the lowest found in ωB97X-D3(BJ), and the other methods start from it. Open shells are unrestricted, and so is a singlet where that was found to lower it. The main method is ωB97M-V, whose VV10 term is added after convergence, and B2GP-PLYP is a double hybrid. Each species has the spin that is lowest in ωB97M-V, unless all three other functionals put another lower. PBE0, and r²SCAN more so, tend to spread a hole or an extra electron too widely, which makes such ions too stable. An anion counts only if it holds its electron, in ωB97M-V and at its own structure, since the energy of one that doesn't depends on the basis.", "CCSD(T)": "On BHandHLYP's determinant of the same state, in x2c-QZVPPall with diffuse s to f functions (on H, x2c-TZVPPall with diffuse s and p). The empty orbitals are cut to the natural ones with fillings over about 10⁻⁴, and MP2 adds the rest. The valence is correlated, with the outer core of groups 1 to 12 and the filled d shell of groups 13 and 14. It isn't extrapolated to a complete basis.", "shared_terms": "Every method's value includes the same spin–orbit shift, from two-component X2C with Boettger's screening, in a split-valence basis, with 30% exact and 70% non-collinear Slater exchange, whose spin part is scaled where a transition metal's spin would otherwise change. In tests that scaling itself lowered a state by up to 0.14 eV (2% of an ionisation energy), and which states had it isn't recorded. The shift can also miss much of a degenerate level's lowering, which matters most in small radicals of heavy metals. Adiabatic values and thresholds are for 0 K, with the same unscaled zero-point energies. Vertical ones have none. An affinity is positive where the anion lies below the neutral.", "neutrals_whose_search_was_refined_in_PBE0-D3(BJ)_in_dft": ["CoI"]}, "checks_against_measurements": ["On 24 measured vertical ionisation energies of transition metals' compounds (d⁰ and d¹⁰ halides and oxides, metallocenes and two carbonyls), ωB97M-V is off by a mean of 0.22 eV (2.3%), which passes the limit of 5% that was set beforehand, as do its trends. It had no case like this one, so this counts as unchecked.", "On 23 measured adiabatic ionisation energies of transition metals' compounds (small oxides, carbonyls, Cp compounds and three monofluorides), ωB97M-V is off by a mean of 0.22 eV (2.9%), which passes the limit of 5% that was set beforehand, as do its trends. It had no case like this one, so this counts as unchecked.", "On 36 measured adiabatic electron affinities of transition metals' compounds (mostly oxides and carbonyls, with only two halides), ωB97M-V is off by a mean of 0.20 eV (9.8%), which passes the limit of 12% that was set beforehand, as do its trends. It had no case like this one, so this counts as unchecked.", "On 14 measured vertical detachment energies (two thirds of them of metal halides' closed-shell anions), ωB97M-V is off by a mean of 0.13 eV (2.7%), but that is too few to judge. It gave no value for 1 more. Its mean signed error is -2.0%, and its largest is 0.22 eV. Its differences between related molecules are 17% off, and 5 of the 5 that are clearly not zero have the right sign. The other methods' mean errors are PBE0-D3(BJ) 11.1% on 14, r²SCAN-D4 15.0% on 14, B2GP-PLYP-D3(BJ) 5.4% on 14, CCSD(T) 1.2% on 14.", "On 16 measured thresholds of dissociative ionisation (of halomethanes, three hydrides and three carbonyls), ωB97M-V is off by a mean of 0.25 eV (2.1%), which passes the limit of 3% that was set beforehand, as do its trends. It had no case like this one, so this counts as unchecked.", "Vertical affinities and the other thresholds have no check of their own."], "check_of_the_search": "120 of these molecules, of up to 25 atoms, were drawn at random and calculated again from other starts, with twice the search. Of 63 main-group ones, 59 kept their ionisation energies and adiabatic affinity within 0.05 eV (about 0.5% of an ionisation energy), and in 1 a value changed by over 0.2 eV or only one search found the ion. Of 57 with a transition metal, 54 kept their ionisation energies and adiabatic affinity within 0.05 eV (about 0.5% of an ionisation energy), and in none a value changed by over 0.2 eV or only one search found the ion.", "check_in_a_second_code": "Psi4 1.11 repeated ωB97M-V's single points for 56 small molecules drawn at random, from its own first guess and with no search for the electronic state. Of 99 adiabatic ionisation energies and affinities, 88 agree within 0.02 eV (about 0.2% of an ionisation energy, or 1% of an affinity), and 9 differ by over 0.1 eV. In 8 of those Psi4's total energies are the higher, as they would be if it stopped in a higher state. The median difference is 0.3 meV. ", "doubts": ["ωB97X-D3(BJ)'s bonds from iodine to heavy atoms are often 1 to 2% shorter than PBE0-D3(BJ)'s, and probably too short and stiff. We estimate that this lowers every method's vertical affinity and detachment energy by about 0.05 eV for each iodine, and by up to 0.3 eV (10 to 17%) in SnI4.", "Some of these results are doubtful; see the notes after them."], "ionisation": {"vertical_ionisation_energy": {"eV": {"ωB97M-V": 8.39, "PBE0-D3(BJ)": 8.17, "r²SCAN-D4": 8.12, "B2GP-PLYP-D3(BJ)": 8.62, "CCSD(T)": 8.26}, "agreement": "They agree on its sign, and span 0.50 eV (6% of ωB97M-V's).", "of_which_eV": {"spin–orbit": -0.03}}, "adiabatic_ionisation_energy": {"eV": {"ωB97M-V": 8.39, "PBE0-D3(BJ)": 8.12, "r²SCAN-D4": 8.1, "B2GP-PLYP-D3(BJ)": 8.62, "CCSD(T)": 8.26}, "agreement": "They agree on its sign, and span 0.52 eV (6% of ωB97M-V's).", "of_which_eV": {"zero-point": 0.0, "spin–orbit": -0.03}}, "the_ion's_relaxation_from_the_neutral's_structure_in_ωB97M-V_eV": -0.01, "the_orbital_that_is_emptied_in_ωB97M-V": {"percent_on": {"Co 3d": 79, "Co 4s": 17}, "rms_radius_Å": 1.1, "without_that_electron_it_is_a": "quartet"}}, "attachment": {"vertical_electron_affinity": {"eV": {"ωB97M-V": 1.33, "PBE0-D3(BJ)": 1.45, "r²SCAN-D4": 1.61, "B2GP-PLYP-D3(BJ)": 0.78, "CCSD(T)": 1.45}, "agreement": "They agree on its sign, and span 0.83 eV (62% of ωB97M-V's).", "of_which_eV": {"spin–orbit": -0.02}}, "adiabatic_electron_affinity": {"eV": {"ωB97M-V": 1.44, "PBE0-D3(BJ)": 1.55, "r²SCAN-D4": 1.69, "B2GP-PLYP-D3(BJ)": 0.99, "CCSD(T)": 1.55}, "agreement": "They agree on its sign, and span 0.70 eV (49% of ωB97M-V's).", "of_which_eV": {"zero-point": 0.01, "spin–orbit": -0.02}}, "anion's_vertical_detachment_energy": {"eV": {"ωB97M-V": 1.47, "PBE0-D3(BJ)": 1.57, "r²SCAN-D4": 1.75, "B2GP-PLYP-D3(BJ)": 1.02, "CCSD(T)": 1.59}, "agreement": "They agree on its sign, and span 0.73 eV (50% of ωB97M-V's).", "of_which_eV": {"spin–orbit": -0.11}}, "the_ion's_relaxation_from_the_neutral's_structure_in_ωB97M-V_eV": -0.11, "the_extra_electron's_orbital_in_the_relaxed_anion_in_ωB97M-V": {"percent_on": {"Co 4s": 68, "I 5p": 15, "beyond the free atoms' filled and partly filled shells": 14}, "rms_radius_Å": 2.3, "without_that_electron_it_is_a": "triplet"}}, "breaking": {"a_threshold_is": "The least energy that an electron has to bring, for two parts at rest in their lowest forms. An ion can appear later than that, since no barrier or rate of breaking is calculated, and attachment happens only at the molecule's resonances, which aren't calculated either. A negative threshold means that the step gives out energy. To break a bond into neutrals or an ion pair, an electron usually has to excite the molecule first, which can take several eV more than the energy given. Only the breaks that are listed were calculated, and another, such as one within a ligand or the loss of H2 or HX, may need less.", "breaks": [{"parts": [{"species": "Co", "name": "cobalt atom", "spins": {"Co": "quartet", "Co⁺": "triplet", "Co⁻": "triplet"}, "in_ωB97M-V_eV": {"adiabatic ionisation energy": 7.25, "adiabatic electron affinity": 1.0}}, {"species": "I", "name": "iodine atom", "spins": {"I": "doublet", "I⁺": "triplet", "I⁻": "singlet"}, "in_ωB97M-V_eV": {"adiabatic ionisation energy": 10.32, "adiabatic electron affinity": 2.92}}], "thresholds": [{"bond dissociation energy at 0 K": "CoI → Co + I", "eV": {"ωB97M-V": 2.93, "PBE0-D3(BJ)": 2.78, "r²SCAN-D4": 2.8, "B2GP-PLYP-D3(BJ)": 2.84, "CCSD(T)": 2.85}, "agreement": "They agree on its sign, and span 0.15 eV (5% of ωB97M-V's).", "of_which_eV": {"zero-point": -0.02, "spin–orbit": -0.28}}, {"dissociative ionisation": "e⁻ + CoI → Co⁺ + I + 2 e⁻", "eV": {"ωB97M-V": 10.18, "PBE0-D3(BJ)": 10.4, "r²SCAN-D4": 10.78, "B2GP-PLYP-D3(BJ)": 10.25, "CCSD(T)": 10.24}, "agreement": "They agree on its sign, and span 0.60 eV (6% of ωB97M-V's).", "of_which_eV": {"zero-point": -0.02, "spin–orbit": -0.33}, "dissociation_energy_of_CoI⁺_into_these_in_ωB97M-V_eV": 1.79}, {"dissociative ionisation": "e⁻ + CoI → Co + I⁺ + 2 e⁻", "eV": {"ωB97M-V": 13.25, "PBE0-D3(BJ)": 13.14, "r²SCAN-D4": 13.18, "B2GP-PLYP-D3(BJ)": 13.1, "CCSD(T)": 13.1}, "agreement": "They agree on its sign, and span 0.15 eV (1% of ωB97M-V's).", "of_which_eV": {"zero-point": -0.02, "spin–orbit": -0.49}, "dissociation_energy_of_CoI⁺_into_these_in_ωB97M-V_eV": 4.87}, {"dissociative attachment": "e⁻ + CoI → Co⁻ + I", "eV": {"ωB97M-V": 1.93, "PBE0-D3(BJ)": 1.91, "r²SCAN-D4": 1.89, "B2GP-PLYP-D3(BJ)": 1.97, "CCSD(T)": 1.78}, "agreement": "They agree on its sign, and span 0.19 eV (10% of ωB97M-V's).", "of_which_eV": {"zero-point": -0.02, "spin–orbit": -0.28}, "dissociation_energy_of_CoI⁻_into_these_in_ωB97M-V_eV": 3.37}, {"dissociative attachment": "e⁻ + CoI → Co + I⁻", "eV": {"ωB97M-V": 0.01, "PBE0-D3(BJ)": -0.19, "r²SCAN-D4": -0.21, "B2GP-PLYP-D3(BJ)": -0.08, "CCSD(T)": -0.09}, "agreement": "They leave its sign open, as one is within 0.05 eV of zero, and span 0.22 eV.", "of_which_eV": {"zero-point": -0.02, "spin–orbit": 0.03}, "dissociation_energy_of_CoI⁻_into_these_in_ωB97M-V_eV": 1.45}, {"ion pair": "e⁻ + CoI → Co⁺ + I⁻ + e⁻", "eV": {"ωB97M-V": 7.26, "PBE0-D3(BJ)": 7.44, "r²SCAN-D4": 7.77, "B2GP-PLYP-D3(BJ)": 7.34, "CCSD(T)": 7.3}, "agreement": "They agree on its sign, and span 0.51 eV (7% of ωB97M-V's).", "of_which_eV": {"zero-point": -0.02, "spin–orbit": -0.02}}]}], "notes": ["In ωB97M-V the lowest dissociative ionisation here is e⁻ + CoI → Co⁺ + I + 2 e⁻, at 10.18 eV. It's the lowest in the other methods too.", "In ωB97M-V the lowest dissociative attachment here is e⁻ + CoI → Co + I⁻, at 0.01 eV. It's the lowest in the other methods too."]}, "structures": [{"species": "CoI", "spin": "triplet", "⟨S²⟩_in_ωB97M-V": 2.04, "spins_relaxed": ["singlet", "triplet"], "in_ωB97X-D3(BJ)": {"parts": [{"part": "Co", "count": 1, "Hirshfeld_charge_e": 0.26, "Hirshfeld_spin": 1.96}, {"part": "I", "count": 1, "distances_Å": {"Co–I": 2.402}, "Hirshfeld_charge_e": -0.26, "Hirshfeld_spin": 0.04}], "zero_point_energy_eV": 0.017, "harmonic_wavenumbers_cm⁻¹": "267", "atoms_Å": "Co 0.000 0.000 0.000; I -1.527 -1.836 -0.259"}}, {"species": "CoI⁺", "spin": "quartet", "⟨S²⟩_in_ωB97M-V": 3.76, "spins_relaxed": ["doublet", "quartet", "sextet"], "electronic_energies_of_other_low_spins_over_this_one_eV": {"doublet": {"ωB97M-V": 0.49, "PBE0-D3(BJ)": 0.66, "r²SCAN-D4": 0.59, "B2GP-PLYP-D3(BJ)": 0.29, "note": "This is a mixture of spins (⟨S²⟩ is 1.76 in ωB97M-V), so the pure doublet's gap may differ much."}}, "starts_relaxed": {"by DFT": 9}, "in_ωB97X-D3(BJ)": {"parts": [{"part": "Co", "count": 1, "Hirshfeld_charge_e": 0.77, "Hirshfeld_spin": 2.49}, {"part": "I", "count": 1, "distances_Å": {"Co–I": 2.363}, "Hirshfeld_charge_e": 0.23, "Hirshfeld_spin": 0.51}], "zero_point_energy_eV": 0.019, "harmonic_wavenumbers_cm⁻¹": "301", "atoms_Å": "Co 0.000 0.000 0.000; I -1.504 -1.809 -0.223"}}, {"species": "CoI⁻", "spin": "quartet", "⟨S²⟩_in_ωB97M-V": 3.77, "spins_relaxed": ["doublet", "quartet"], "electronic_energies_of_other_low_spins_over_this_one_eV": {"doublet": {"ωB97M-V": 0.27, "PBE0-D3(BJ)": 0.33, "r²SCAN-D4": 0.4, "B2GP-PLYP-D3(BJ)": -0.13, "note": "This is a mixture of spins (⟨S²⟩ is 1.70 in ωB97M-V), so the pure doublet's gap may differ much."}}, "starts_relaxed": {"by DFT": 8}, "in_ωB97X-D3(BJ)": {"parts": [{"part": "Co", "count": 1, "Hirshfeld_charge_e": -0.48, "Hirshfeld_spin": 2.89}, {"part": "I", "count": 1, "distances_Å": {"Co–I": 2.568}, "Hirshfeld_charge_e": -0.52, "Hirshfeld_spin": 0.11}], "zero_point_energy_eV": 0.011, "harmonic_wavenumbers_cm⁻¹": "177", "atoms_Å": "Co 0.000 0.000 0.000; I -1.632 -1.963 -0.277"}}], "notes_on_the_results": {"doubts": ["The spin–orbit shift, which is only rough for a transition metal's ions, is 0.49 eV for e⁻ + CoI → Co + I⁺ + 2 e⁻ (and over 0.1 eV for the anion's vertical detachment energy and 3 more thresholds).", "In PBE0-D3(BJ) and r²SCAN-D4, CoI⁺ slid away from the electronic state that it started in.", "The methods disagree on the spin of CoI⁻: the doublet is lower in B2GP-PLYP-D3(BJ), by up to 0.13 eV. The relaxed CoI⁻ is taken as the quartet in every method.", "In r²SCAN-D4, CoI⁺ at the neutral's structure slid away from the electronic state that it started in.", "In B2GP-PLYP-D3(BJ), CoI⁻ at the neutral's structure slid away from the electronic state that it started in."]}, "run_times": ["ωB97X-D3(BJ) relaxations of a neutral species, with its vibrations, and its single points in four functionals and with spin–orbit coupling, and its ions at that structure, its Hartree–Fock orbitals and its dipole in small fields, in PySCF, 3 runs (1 to 2 atoms): 43 to 527 s each on 4 vCPUs (AMD EPYC).", "CCSD(T) in a quadruple-zeta basis, in PySCF, 3 runs (2 atoms): 92 to 255 s each on 8 vCPUs (AMD EPYC).", "ωB97X-D3(BJ) relaxations of a cation, with its vibrations, and its single points in four functionals and with spin–orbit coupling, in PySCF, 3 runs (1 to 2 atoms): 26 to 542 s each on 4 vCPUs (AMD EPYC).", "ωB97X-D3(BJ) relaxations of an anion, with its vibrations, and its single points in four functionals and with spin–orbit coupling, in PySCF, 3 runs (1 to 2 atoms): 38 to 357 s each on 4 vCPUs (AMD EPYC).", "CCSD(T) in a quadruple-zeta basis, in PySCF, 6 runs (1 atoms): 11 to 45 s each on 4 vCPUs (AMD EPYC)."]}